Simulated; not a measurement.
{"formula": "YAu2Bi", "space_group": "Fm-3m", "property": "Mössbauer parameters", "of": {"nucleus": "197Au"}, "method": {"name": "r²SCAN", "program": "dft", "known_error": "In our tests on ten salts, and no alloy, its splittings missed the measured ones by 0.4 mm/s on average, and by as much where they were small."}, "notes": ["The parameters are for atoms at rest. They are calculated with harder PAW data than usual. Velocities are for the γ ray of 77.3 keV.", "The line was fitted to shifts from −1.47 to +2.45 mm/s, so one outside that range may be further off.", "The values leave out spin–orbit coupling."], "structure": {"cell": {"a": 7.157}, "sites": [["Y", "4a", 0, 0, 0], ["Au", "8c", 0.25, 0.25, 0.25], ["Bi", "4b", 0.5, 0.5, 0.5]], "relaxed_in": "r²SCAN", "starting_structure": "a calculated one from the Alexandria database"}, "values": {"sites": {"Au": {"isomer_shift_mm_per_s": null, "quadrupole_splitting_mm_per_s": 0}}}, "ground_state": {"method": "r²SCAN", "program": "dft", "energy_above_hull_meV_per_atom": 102, "magnetic_order": "none"}, "notes_on_the_results": {"notes": ["At Au the isomer shift comes out as +5.51 mm/s.", "By Löwdin's projections, Au's d orbitals hold 9.67 electrons. These counts move charge from anions to cations, so they compare only between sites with like neighbours, and to about 0.03 electron.", "The isomer shift is against a source in Pt, from the density at the nucleus by a straight line that is fitted to the measured shifts of 12 sites. It misses those by nearly a fifth of their range, so the shift isn't given as a value.", "The remaining notes are on the crystal's structure and ground state.", "Spin–orbit coupling takes the ground state's density of states at the Fermi level from 0.30 to 0.23 per eV per atom."]}, "run_times": {"this_property": ["r²SCAN single point with electric field gradients, 2 runs (4 atoms, 800 eV cutoff): 15 s (16×16×16 k-mesh) and 44 s (22×22×22 k-mesh) on 4 vCPUs (AMD EPYC).", "r²SCAN single point (4 atoms, 13×13×13 k-mesh): 9 s on 4 vCPUs (AMD EPYC).", "Together these used 4.5 vCPU-minutes."]}}